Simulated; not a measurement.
{"formula": "KAgZrSe3", "space_group": "P2_1/m", "property": "spin–orbit splittings at the band edges", "method": {"name": "r²SCAN with spin–orbit coupling", "program": "dft", "known_error": "In our tests on 11 semiconductors with no atom heavier than tellurium, r²SCAN's split-off energies were typically 5% under the measured ones (in Carrier and Wei, arXiv:cond-mat/0403409), while its gaps are usually too narrow, and its spin splittings have had only one test against measurement (Sakano et al., arXiv:1205.3005)."}, "notes": ["The bands, and so the gap, were made self-consistent with spin–orbit coupling, with no atom moved.", "The crystal has an inversion, which with time reversal keeps every level twofold, so no band's spins are split.", "Coordinates of k are in the reciprocal axes of the conventional cell.", "The remaining notes are on the crystal's structure and ground state.", "r²SCAN+rVV10 puts Cu's and Ag's filled d levels too high, so such a compound's gap is typically 0.6 to 1.1 eV too narrow, and can close."], "structure": {"cell": {"a": 8.167, "b": 3.968, "c": 9.983, "beta": 109.27}, "sites": [["K", "2e", 0.2535, 0.25, 0.2889], ["Ag", "2e", 0.0732, 0.25, 0.6029], ["Zr", "2e", 0.6914, 0.25, 0.1605], ["Se", "2e", 0.0946, 0.25, 0.8677], ["Se", "2e", 0.5509, 0.25, 0.8688], ["Se", "2e", 0.7245, 0.25, 0.4341]], "relaxed_in": "r²SCAN+rVV10", "starting_structure": "a calculated one from the Alexandria database"}, "values": {"r²SCAN_gap_without_the_coupling_eV": 0.71, "r²SCAN_gap_with_the_coupling_eV": 0.69, "valence_top_at": "Γ", "conduction_bottom_at": "zone-boundary point k = (0, 0, 0.5)", "valence_spin_splitting_meV": 0, "valence_spin_splitting_coefficient_α_eV_Å": 0, "conduction_spin_splitting_meV": 0, "conduction_spin_splitting_coefficient_α_eV_Å": 0}, "ground_state": {"method": "r²SCAN+rVV10", "program": "dft", "energy_above_hull_meV_per_atom": 0, "magnetic_order": "none"}, "notes_on_the_results": {"notes": ["Without the coupling, neither edge is a threefold level that lies clear of the other bands, so no split-off energy is given."]}, "run_times": {"this_property": ["r²SCAN single point, 2 runs (12 atoms): 9 s (36 k-points) and 28 s (140 k-points) on 4 vCPUs (Intel Xeon).", "r²SCAN single point with band energies (12 atoms, 80 k-points, bands at 141 k-points): 32 s on 16 vCPUs (Intel Xeon).", "r²SCAN single point with band energies (12 atoms, 80 k-points, bands at 20 k-points): 35 s on 4 vCPUs (Intel Xeon).", "r²SCAN+SOC single point with band energies (12 atoms, 48 k-points, with a search for the band edges over many further k-points): 24 s on 16 vCPUs (Intel Xeon).", "Together these used 20 vCPU-minutes."]}}